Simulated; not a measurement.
{"formula": "CaZr4O9", "space_group": "C2/m", "property": "phonon spectrum", "method": {"name": "harmonic phonons by finite displacements in r²SCAN", "program": "Our DFT code for the forces and phonopy 4.13 for the interpolation, with our own scripts for the force constants and sums", "known_error": "In our tests of r²SCAN, 11 of 136 crystals with a measured structure had an imaginary mode, and in 7 crystals whose lowest mode was at 20i to 73i cm⁻¹, VASP's lay within 9 cm⁻¹ of it."}, "notes": ["The force constants are from frozen waves at 6 distinct wavevectors, on a superlattice that is at least 6 Å across.", "The LO–TO splitting is from Born charges and ε∞ found by perturbation theory in our DFT code with r²SCAN.", "The optical frequencies at Γ are without the shift of the longitudinal modes.", "The zone's boundary is listed only where a wave doubles the cell.", "The dispersion's lines are in the reciprocal axes of the conventional cell, and run from Γ up to the wave that doubles the primitive cell. A point with * is interpolated, which is least sure for the lowest branches, and can make a real mode imaginary. At ζ = 0 the longitudinal modes have their shift for that direction. On a superlattice under 10 Å across, a low mode with * can be off by half or more, as one was in our test of HfVGe.", "A negative frequency is an imaginary one.", "Wavevectors q are in the reciprocal axes of the conventional cell.", "The remaining notes are on the crystal's structure and ground state.", "The gap in r²SCAN is typically 20 to 30% too narrow, by our tests."], "caution": "Some of these results are doubtful; see the notes after them.", "values": {"has_imaginary_modes": true, "most_imaginary_frequency_cm-1": -113, "most_imaginary_at": "Γ", "highest_frequency_cm-1": 739, "optical_frequencies_at_gamma_cm-1": [-113, 63, 65, 70, 75, 84, 95, 117, 117, 119, 125, 133, 145, 147, 148, 168, 168, 173, 188, 200, 202, 208, 218, 219, 237, 256, 259, 270, 274, 281, 284, 285, 298, 305, 328, 329, 331, 336, 343, 347, 348, 371, 372, 372, 379, 403, 406, 417, 421, 422, 426, 434, 442, 449, 451, 453, 465, 475, 477, 496, 512, 514, 530, 532, 533, 534, 552, 557, 582, 603, 616, 628, 629, 650, 660, 666, 674, 683, 695, 712, 716], "highest_longitudinal_frequency_at_gamma_cm-1": 739, "frequencies_at_zone_boundary_cm-1": {"q = (1, 0, 0)": [-113, 32, 39, 40, 44, 56, 66, 76, 84, 94, 97, 119, 122, 133, 144, 145, 150, 155, 157, 168, 182, 191, 196, 200, 203, 226, 228, 234, 247, 261, 269, 274, 287, 288, 289, 292, 313, 325, 326, 328, 339, 344, 350, 351, 362, 371, 379, 389, 397, 406, 417, 420, 423, 426, 434, 443, 446, 454, 465, 470, 477, 496, 508, 513, 529, 531, 532, 533, 552, 566, 572, 607, 616, 626, 629, 649, 661, 664, 674, 683, 702, 703, 720, 723], "q = (0, 0, 1/2)": [-107, 58, 76, 83, 85, 88, 91, 91, 94, 95, 113, 122, 125, 133, 143, 143, 150, 153, 154, 173, 181, 195, 196, 201, 225, 227, 232, 244, 253, 256, 264, 272, 277, 285, 291, 307, 318, 322, 328, 333, 346, 356, 366, 374, 376, 378, 378, 379, 400, 400, 406, 418, 423, 426, 426, 434, 439, 448, 478, 482, 488, 504, 512, 518, 529, 533, 534, 537, 540, 546, 547, 605, 617, 628, 637, 643, 663, 666, 669, 674, 686, 695, 700, 708], "q = (1, 0, 1/2)": [-107, 60, 74, 78, 80, 86, 90, 91, 92, 103, 113, 128, 129, 130, 143, 143, 144, 149, 166, 177, 178, 184, 199, 211, 220, 220, 236, 239, 258, 263, 263, 268, 279, 284, 292, 296, 320, 324, 327, 340, 342, 360, 361, 368, 378, 379, 386, 387, 398, 398, 402, 409, 423, 427, 433, 437, 443, 443, 471, 478, 488, 505, 513, 517, 526, 533, 534, 534, 540, 547, 560, 609, 617, 626, 628, 643, 662, 668, 669, 679, 686, 690, 703, 707], "q = (1/2, 1/2, 0)": [71, 118, 122, 126, 137, 138, 138, 153, 153, 157, 165, 168, 172, 178, 182, 195, 198, 201, 202, 208, 219, 221, 233, 237, 240, 242, 243, 248, 250, 255, 259, 271, 273, 278, 281, 290, 297, 316, 316, 318, 333, 334, 345, 345, 365, 374, 380, 384, 399, 418, 419, 423, 424, 425, 430, 430, 443, 445, 474, 474, 489, 490, 511, 512, 515, 533, 537, 543, 556, 559, 564, 568, 579, 581, 588, 597, 660, 664, 664, 665, 701, 701, 706, 706], "q = (1/2, 1/2, 1/2)": [72, 106, 113, 118, 126, 140, 142, 150, 151, 156, 158, 159, 161, 166, 169, 179, 180, 187, 200, 203, 230, 232, 235, 241, 251, 252, 256, 259, 261, 262, 274, 277, 281, 285, 285, 291, 295, 317, 318, 321, 324, 330, 330, 342, 346, 376, 394, 395, 399, 404, 414, 417, 423, 427, 431, 434, 475, 477, 485, 487, 496, 496, 504, 504, 510, 522, 524, 528, 557, 558, 561, 567, 567, 570, 577, 595, 659, 663, 663, 666, 698, 698, 711, 711]}, "dispersion_cm-1": {"(ζ, 0, 0)": {"ζ = 0": [-113, 0, 0, 0, 63, 70, 71, 75, 84, 95, 117, 118, 119, 125, 133, 145, 147, 148, 168, 169, 183, 188, 200, 205, 208, 219, 219, 237, 256, 261, 270, 274, 281, 285, 288, 299, 305, 328, 329, 331, 336, 343, 348, 352, 372, 372, 372, 379, 405, 406, 417, 421, 422, 426, 434, 442, 450, 453, 465, 467, 477, 496, 509, 512, 527, 532, 533, 534, 552, 557, 581, 603, 616, 628, 629, 648, 660, 666, 674, 683, 695, 712, 716, 724], "ζ = 1/2*": [-113, 19, 20, 30, 54, 59, 70, 80, 90, 95, 95, 119, 123, 133, 139, 144, 146, 149, 163, 172, 181, 190, 198, 203, 205, 223, 223, 236, 252, 261, 269, 274, 284, 287, 288, 295, 309, 327, 328, 329, 338, 343, 349, 352, 365, 371, 379, 382, 402, 406, 417, 421, 422, 426, 434, 442, 448, 454, 465, 469, 477, 496, 509, 513, 527, 532, 533, 533, 552, 561, 578, 605, 616, 627, 629, 649, 660, 665, 674, 683, 697, 708, 718, 724], "ζ = 1": [-113, 32, 39, 40, 44, 56, 66, 76, 84, 94, 97, 119, 122, 133, 144, 145, 150, 155, 157, 168, 182, 191, 196, 200, 203, 226, 228, 234, 247, 261, 269, 274, 287, 288, 289, 292, 313, 325, 326, 328, 339, 344, 350, 351, 362, 371, 379, 389, 397, 406, 417, 420, 423, 426, 434, 443, 446, 454, 465, 470, 477, 496, 508, 513, 529, 531, 532, 533, 552, 566, 572, 607, 616, 626, 629, 649, 661, 664, 674, 683, 702, 703, 720, 723]}, "(0, ζ, 0)": {"ζ = 0": [-107, 0, 0, 0, 63, 65, 70, 76, 84, 95, 117, 117, 119, 125, 133, 145, 147, 153, 168, 168, 173, 188, 202, 208, 218, 219, 237, 237, 259, 270, 274, 281, 284, 285, 298, 302, 305, 328, 331, 336, 342, 343, 347, 348, 371, 372, 372, 381, 403, 417, 417, 421, 422, 433, 442, 446, 449, 451, 453, 465, 475, 496, 512, 514, 530, 531, 533, 534, 553, 557, 582, 603, 616, 628, 629, 650, 660, 666, 674, 683, 695, 711, 712, 716], "ζ = 1/2*": [71, 118, 122, 126, 137, 138, 138, 153, 153, 158, 166, 166, 171, 180, 181, 195, 197, 200, 203, 208, 219, 221, 234, 235, 240, 242, 244, 246, 251, 255, 259, 271, 274, 276, 281, 290, 297, 316, 317, 317, 333, 334, 344, 345, 365, 374, 380, 384, 399, 418, 419, 423, 423, 425, 430, 430, 443, 445, 474, 474, 489, 490, 510, 513, 515, 533, 536, 544, 555, 559, 565, 567, 580, 580, 588, 597, 660, 663, 664, 665, 701, 701, 706, 706], "ζ = 1": [-113, 32, 39, 40, 44, 56, 66, 76, 84, 94, 97, 119, 122, 133, 144, 145, 150, 155, 157, 168, 182, 191, 196, 200, 203, 226, 228, 234, 247, 261, 269, 274, 287, 288, 289, 292, 313, 325, 326, 328, 339, 344, 350, 351, 362, 371, 379, 389, 397, 406, 417, 420, 423, 426, 434, 443, 446, 454, 465, 470, 477, 496, 508, 513, 529, 531, 532, 533, 552, 566, 572, 607, 616, 626, 629, 649, 661, 664, 674, 683, 702, 703, 720, 723]}, "(0, 0, ζ)": {"ζ = 0": [-113, 0, 0, 0, 63, 70, 70, 75, 84, 95, 117, 117, 119, 125, 133, 145, 147, 148, 168, 169, 184, 188, 200, 203, 208, 219, 235, 237, 256, 260, 272, 274, 281, 285, 290, 299, 305, 328, 329, 331, 341, 343, 348, 367, 372, 372, 379, 401, 406, 417, 421, 422, 426, 433, 442, 445, 451, 453, 457, 465, 477, 496, 512, 514, 526, 532, 533, 534, 549, 557, 581, 603, 616, 628, 629, 646, 660, 666, 669, 676, 683, 697, 712, 718], "ζ = 1/4*": [-110, 45, 47, 53, 73, 75, 80, 82, 94, 96, 110, 115, 130, 137, 143, 145, 147, 150, 159, 168, 172, 187, 198, 200, 226, 227, 246, 251, 253, 254, 261, 278, 281, 285, 294, 297, 304, 308, 329, 339, 346, 354, 355, 373, 374, 380, 384, 388, 398, 402, 408, 420, 422, 427, 437, 440, 451, 456, 465, 477, 491, 492, 513, 516, 529, 533, 533, 536, 540, 553, 564, 611, 616, 618, 628, 656, 657, 665, 673, 678, 681, 696, 698, 717], "ζ = 1/2": [-107, 58, 76, 83, 85, 88, 91, 91, 94, 95, 113, 122, 125, 133, 143, 143, 150, 153, 154, 173, 181, 195, 196, 201, 225, 227, 232, 244, 253, 256, 264, 272, 277, 285, 291, 307, 318, 322, 328, 333, 346, 356, 366, 374, 376, 378, 378, 379, 400, 400, 406, 418, 423, 426, 426, 434, 439, 448, 478, 482, 488, 504, 512, 518, 529, 533, 534, 537, 540, 546, 547, 605, 617, 628, 637, 643, 663, 666, 669, 674, 686, 695, 700, 708]}}, "density_of_states": {"bin_width_cm-1": 40, "percent_of_modes": [0, 3, 5, 8, 7, 6, 8, 7, 6, 7, 7, 5, 5, 7, 4, 3, 5, 4, 0], "percent_imaginary": 0.4}, "mean_frequency_cm-1": null, "zero_point_energy_meV_per_atom": null, "vibrational_entropy_J_per_K_mol_atoms": null, "isochoric_heat_capacity_J_per_K_mol_atoms": null}, "structure": {"cell": {"a": 32.681, "b": 3.473, "c": 6.134, "beta": 92.28}, "sites": [["Ca", "2a", 0, 0, 0], ["Ca", "2d", 0, 0.5, 0.5], ["Zr", "4i", 0.0873, 0, 0.6688], ["Zr", "4i", 0.1919, 0, 0.3962], ["Zr", "4i", 0.2934, 0, 0.1161], ["Zr", "4i", 0.3951, 0, 0.8257], ["O", "4i", 0.0263, 0, 0.6928], ["O", "4i", 0.0727, 0, 0.0606], ["O", "4i", 0.1286, 0, 0.3949], ["O", "4i", 0.182, 0, 0.7578], ["O", "4i", 0.2301, 0, 0.1196], ["O", "4i", 0.2842, 0, 0.4764], ["O", "4i", 0.3314, 0, 0.8397], ["O", "4i", 0.39, 0, 0.1828], ["O", "4i", 0.4318, 0, 0.5612]], "relaxed_in": "r²SCAN", "starting_structure": "a calculated one from the Alexandria database"}, "ground_state": {"method": "r²SCAN", "program": "our DFT code", "energy_above_hull_meV_per_atom": 102, "magnetic_order": "none"}, "notes_on_the_results": {"notes": ["There are imaginary modes at 4 of the 6 wavevectors that were calculated. The lowest calculated mode is 113i cm⁻¹ at Γ. It has 91% of its kinetic energy on Ca, and moves the atoms mostly along b. Ca moves furthest. So the crystal would distort at 0 K, unless zero-point motion prevents it. Heat can make such a structure stable, which harmonic phonons can't show.", "The sums over the modes don't count as values, since they need every mode to be real. With every imaginary mode, which is 0.4% of all, taken as a real one of the same size, the sums over the zone give a mean frequency of 361 cm⁻¹, a zero-point energy of 67.2 meV per atom, and at 298 K an entropy of 18.5 and a heat capacity of 19.0 J/(K·mol of atoms).", "The remaining notes are on the crystal's structure and ground state.", "Another structure of this formula, one from the Materials Project in space group C2/c, lies 98 meV per atom below the crystal."]}, "run_times": {"this_property": ["Our DFT code, r²SCAN single point, 234 runs: from 18 s (28 atoms, 120 k-points) to 77 s (56 atoms, 60 k-points) on 16 vCPUs, summing to 2.9 h.", "Our DFT code, r²SCAN DFPT permittivity and Born charges with their ground state (28 atoms, 64 k-points, further k-points of its own for the field's response): 30 s on 16 vCPUs (AMD EPYC).", "phonopy, phonon spectrum and thermal properties from given force constants (28 atoms): 14 s on 4 vCPUs (AMD EPYC).", "phonopy, phonon density of states from given force constants (28 atoms): 6 s on 4 vCPUs (AMD EPYC).", "phonopy, phonon dispersion from given force constants (28 atoms): 2 s on 4 vCPUs (AMD EPYC).", "Together these used 47 vCPU-hours."]}}